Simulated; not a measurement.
{"formula": "RbLi2VSe4", "space_group": "I-42m", "property": "spin–orbit splittings at the band edges", "method": {"name": "r²SCAN with spin–orbit coupling", "program": "dft", "known_error": "In our tests on 11 semiconductors with no atom heavier than tellurium, r²SCAN's split-off energies were typically 5% under the measured ones (in Carrier and Wei, arXiv:cond-mat/0403409), while its gaps are usually too narrow, and its spin splittings have had only one test against measurement (Sakano et al., arXiv:1205.3005)."}, "notes": ["The bands, and so the gap, were made self-consistent with spin–orbit coupling, with no atom moved.", "Coordinates of k are in the reciprocal axes of the conventional cell.", "The remaining notes are on the crystal's structure and ground state.", "The gap in r²SCAN+rVV10 is typically 20 to 30% too narrow, by our tests."], "values": {"r²SCAN_gap_without_the_coupling_eV": 1.15, "r²SCAN_gap_with_the_coupling_eV": 1.09, "valence_top_at": "near k = (0.04, 0.04, 1)", "conduction_bottom_at": "zone-boundary point k = (0, 0, 1)", "valence_split_off_energy_eV": 0.19, "valence_spin_splitting_meV": 31, "valence_spin_splitting_coefficient_α_eV_Å": 0.34, "conduction_spin_splitting_meV": 0, "conduction_spin_splitting_coefficient_α_eV_Å": "under 0.05"}, "structure": {"cell": {"a": 6.952, "c": 8.695}, "sites": [["Rb", "2a", 0, 0, 0], ["Li", "4d", 0, 0.5, 0.25], ["V", "2b", 0, 0, 0.5], ["Se", "8i", 0.1881, 0.1881, 0.3467]], "relaxed_in": "r²SCAN+rVV10", "starting_structure": "a calculated one from the Alexandria database"}, "ground_state": {"method": "r²SCAN+rVV10", "program": "dft", "energy_above_hull_meV_per_atom": 69, "magnetic_order": "none"}, "notes_on_the_results": {"notes": ["Without the coupling, the valence edge at the zone-boundary point k = (0, 0, 1) has three levels within 43 meV. With it, the second pair of levels there lies 23 meV lower than the first, and the third 208 meV lower. That fits one threefold level which the crystal field has split, with a split-off energy of 194 meV, though the levels' orbitals weren't examined.", "Without the coupling, the conduction edge isn't a threefold level that lies clear of the other bands, so it gets no split-off energy.", "Spins at the valence edge: the band's two branches lie 31 meV apart. The edge lies 0.053 Å⁻¹ from the zone-boundary point k = (0, 0, 1), where time reversal makes them meet, and 8.3 meV higher than the band there. Near that point they part by 2αk, with a linear coefficient α of 0.34 eV Å across [0 0 1] and next to nothing along it. The spins turn the opposite way to k as k goes round the point, in Dresselhaus's pattern. Their component along any one axis makes up at most 50% of their squared length, with each direction of k weighted by its splitting squared. Rashba's pattern makes up 0% of the spins' squared length, with the same weights.", "Spins at the conduction edge: the band's two branches lie within 1 meV of each other. Near the zone-boundary point k = (0, 0, 1) they have no splitting that is linear in k, or one with a coefficient under 0.05 eV Å. The fit gives about 0.016, which is too small to be resolved here."]}, "run_times": {"this_property": ["r²SCAN single point, 2 runs (8 atoms): 10 s (75 k-points) and 11 s (192 k-points) on 4 vCPUs (Intel Xeon).", "r²SCAN single point with band energies, 2 runs (8 atoms, 75 k-points): 9 s (bands at 12 k-points) and 24 s (bands at 59 k-points) on 4 vCPUs (Intel Xeon).", "r²SCAN+SOC single point with band energies (8 atoms, 75 k-points, with a search for the band edges over many further k-points): 21 s on 16 vCPUs (Intel Xeon).", "Together these used 9.2 vCPU-minutes."]}}